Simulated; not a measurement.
{"formula": "In3Se2", "space_group": "Fdd2", "property": "optical response and colour of a metal", "method": {"name": "r²SCAN+rVV10", "program": "dft", "known_error": "In our tests on 21 metals, its reflectance near 633 nm missed the measured one by 4 percentage points in the median, but by 19 to 28 in copper, TiN and AuAl₂, and in an earlier test by 38 in VN."}, "notes": ["The spectrum is that of independent particles, without local fields or spin–orbit coupling. The free electrons' damping isn't calculated, but taken as 0.1 eV. The transitions between bands are smeared by 0.1 eV, and their lifetimes, which would smooth peaks and dips, are left out.", "A reflectance is a flat surface's at normal incidence, and the colour is that of its mirror reflection in daylight. They and ε are means over polarisations. The film is free-standing and has that mean ε, and the sunlight is AM1.5G. The sphere is far smaller than the wavelength, and a value for a range is a mean over photon energy. The dip is the lowest clear local minimum from 390 to 750 nm, and its place is only rough.", "The lowest plasmon is taken as the first energy at which ε₁ rises through zero with an ε₂ under 2, or under 5 if that zero is sharp. The strongest peak of energy loss can lie far higher. Over 8 eV ε₁ often grazes zero, so the plasmon can be many eV wide, and another zero could have counted. Its energy hasn't been tested against measurement."], "caution": "The crystal's structure or ground state is in some doubt; see the notes after the results.", "structure": {"cell": {"a": 12.153, "b": 13.125, "c": 6.391}, "sites": [["In", "8a", 0, 0, 0], ["In", "16b", 0.0522, 0.1451, 0.4595], ["Se", "16b", 0.1034, 0.1922, 0.8751]], "relaxed_in": "r²SCAN+rVV10", "starting_structure": "a calculated one from the Alexandria database"}, "values": {"unscreened_plasma_energy_of_free_electrons_eV": 2.41, "least_unscreened_plasma_energy_over_polarisations_eV": 1.97, "polarisation_of_plasmon_and_onset": "along a", "lowest_plasmon_eV": 13.83, "interband_onset_eV": null, "reflectance_percent": {"450 nm": 51, "550 nm": 52, "633 nm": 56, "650 nm": 55}, "permittivity_at_633_nm": {"ε1": 4.5, "ε2": 27}, "dip_in_reflectance": {"wavelength_nm": 490, "reflectance_percent": 48}, "interband_ε2": {"0.5 eV": 16, "0.75 eV": 21, "1 eV": 22, "1.25 eV": 20, "1.5 eV": 23, "2 eV": 25, "3 eV": 19, "5 eV": 6.6}, "colour_CIELAB": {"L*": 78, "a*": 3, "b*": 2, "C*": 4}, "sunlight_absorbed_by_an_opaque_piece_percent": 48, "daylight_through_a_10_nm_film_percent": 22, "width_of_hyperbolic_range_eV": 0.0, "absorption_of_a_small_sphere_in_water_um2_per_um3": {"400 to 700 nm": 12, "700 to 1350 nm": 3.7}, "mean_interband_ε2_from_800_to_2500_nm": 21}, "ground_state": {"method": "r²SCAN+rVV10", "program": "dft", "energy_above_hull_meV_per_atom": 99, "magnetic_order": "none"}, "notes_on_the_results": {"notes": ["The free electrons' plasma energy is 2.41 eV (2.9 along a, 2.3 along b and 2.0 along c). The plasmon is given for light polarised along a, where the crystal conducts best. That polarisation's ε₁ first rises through zero at 0.60 eV, but with an ε₂ of 30 that is too damped to count as a plasmon. The lowest zero that is sharp, or has little loss, is the plasmon at 13.83 eV.", "Up to 8 eV, the mean ε₂ of the transitions between bands has a local peak of 27 at 1.8 eV. For light polarised along a, the ε₂ of the transitions between bands is already over 1 at 0.3 eV, the lowest energy that is looked at, so no onset is given. A clear window, in which it stays under 1 just above the plasmon, is looked for only where the plasmon lies under 5 eV.", "At 633 nm, depending on the polarisation, it reflects 58% along a, 59% along b and 50% along c, a contrast of 9 points.", "The absorption of a small sphere of it in water has no strong, clear peak between 0.5 and 5 eV, but rises to 81 μm² per μm³ by 5 eV. The sphere's plasmon needs ε₁ near −3.5 and a small ε₂.", "From 1.98 eV to 2.46 eV, ε₁ is negative for one polarisation and positive for another, and that is the widest of several such stretches. But to count as hyperbolic it has to be larger in size than ε₂ in both, and no such range is 0.05 eV wide. Within that stretch it comes nearest at 2.12 eV, where ε is −1.5 + 21i along a, −2.3 + 22i along b and 9.0 + 22i along c.", "The remaining notes are on the crystal's structure and ground state.", "Another structure of this formula, one from Alexandria in space group R-3m, lies 57 meV per atom below the crystal."]}, "run_times": {"this_property": ["r²SCAN+rVV10 single point with independent-particle optics (10 atoms, 256 k-points, 128-point k-mesh for the optics, 143 bands, k·p interpolation between the k-points): 1.9 min on 4 vCPUs (AMD EPYC)."]}}